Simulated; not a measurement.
{"host": "amorphous ZrB₂", "what": "The cells of an amorphous conductor, as hosts for diffusing guests.", "lab_check": "Only four hosts' densities were compared with measured ones, and with no pass mark. The main method's was 3% under that of Ta–Si–N (from Pokela et al.'s atomic density, 1991), 7% over that of Ni–P (Ogi et al., 2002), 0.2% under that of CuZr (as quoted in arXiv:2508.11989), and 3% under that of Pd₄Si (as quoted by Rodríguez et al., 2022).", "method": "Plane-wave PAW r²SCAN, with a Gaussian smearing of 0.1 eV. The lattices and values are on a shifted 2×2×2 mesh, and the atoms were last relaxed at the one k-point (¼, ¼, ¼). PBEsol's and RPBE's densities only scale those cells to the same pressure. The states at the Fermi level are a mean over 0.5 eV, of both spins. Neighbours lie within 0.45 Å of the sum of the two covalent radii.", "cells": "3 periodic cells with no surface, chosen from four or five for a low energy and no strong Bragg peak, though so small a cell can be partly ordered or demixed. Learned potentials quenched them from the melt (NEP89, under 1 GPa, at about 9 and 40 K/ps). The learned PET-MAD-S 1.6 annealed each briefly and kept whichever of 600 or more local disturbances, swaps of unlike atoms among them, lowered it, and r²SCAN relaxed it to about zero stress. Such a glass can still settle further, and a deposited film can be more porous, less pure or crystalline.", "atoms_in_a_cell": {"B": 80, "Zr": 40}, "in_r²SCAN_without_spin": {"density_g_cm3": 5.58, "one_cell's_rough_bulk_modulus_GPa": 190, "states_at_the_Fermi_level_per_eV_and_atom": 0.25, "mean_Bader_charges_e": {"B": -0.79, "Zr": 1.57}}, "density_g_cm3": {"r²SCAN": 5.58, "PBEsol": 5.7, "RPBE": 5.48}, "neighbours_in_r²SCAN": {"B around B": {"count": 3.02, "mean_Å": 1.78}, "Zr around B": {"count": 5.28, "mean_Å": 2.59}, "B around Zr": {"count": 10.57, "mean_Å": 2.59}, "Zr around Zr": {"count": 7.68, "mean_Å": 3.35}}, "cells_in_r²SCAN_Å": [{"lattice": [[10.826, -0.066, -0.254], [-0.066, 10.931, 0.069], [-0.256, 0.07, 11.207]], "atoms": "B 6.24 3.49 0.62; B 4.72 8.50 7.95; B 4.60 6.94 8.84; B 0.10 0.46 0.23; B 4.83 4.41 0.66; B 7.12 4.91 0.80; B 8.24 8.53 8.08; B 0.67 0.22 9.86; B 0.61 5.04 9.23; B 8.79 7.24 7.07; B 8.63 4.23 8.11; B 10.37 6.98 4.91; B 2.56 10.52 4.09; B 0.88 6.75 9.02; B 3.48 10.15 11.00; B 6.17 2.22 3.98; B 5.24 4.49 6.77; B 10.14 2.57 3.48; B 3.19 4.09 0.39; B 7.41 6.10 10.88; B 9.94 6.83 3.29; B 0.41 7.83 10.30; B 5.53 9.58 6.32; B 8.82 2.24 4.66; B 3.32 0.16 2.46; B 5.45 8.45 4.83; B 1.96 7.15 2.53; B 5.14 5.10 5.06; B 9.90 2.87 1.75; B 3.37 0.51 0.74; B 1.39 10.68 5.51; B 3.05 1.38 3.82; B 3.56 7.11 7.59; B 2.52 6.97 4.33; B 6.63 1.17 2.54; B 7.14 10.40 10.43; B 3.10 0.53 5.44; B 9.24 5.51 4.34; B 1.84 7.04 7.43; B 10.58 10.28 1.76; B 8.26 6.37 5.68; B 8.95 10.17 7.91; B 9.40 10.79 6.48; B 7.37 10.53 3.21; B 10.40 7.41 0.26; B 1.04 3.72 8.06; B 7.47 10.07 8.73; B 4.88 1.67 7.74; B 1.23 7.02 5.70; B 4.48 0.34 6.54; B -0.18 0.08 8.24; B 2.45 0.33 10.25; B 7.66 9.08 0.37; B 9.73 3.75 4.71; B 4.22 3.56 7.84; B 5.88 4.61 2.07; B 4.38 6.87 4.71; B 3.79 5.78 0.31; B 4.19 7.06 10.49; B 2.56 3.21 7.51; B 7.57 1.16 4.02; B 5.93 2.98 7.34; B 6.61 1.86 0.86; B 0.28 0.39 6.51; B 7.59 2.86 8.01; B 6.50 9.16 7.63; B 10.26 3.87 8.67; B 2.55 3.11 3.46; B 6.39 1.95 8.87; B 3.23 7.14 1.26; B 0.35 3.66 1.20; B 6.59 1.11 10.54; B 6.41 8.93 3.34; B 8.14 5.70 7.30; B 10.41 2.05 0.30; B 8.49 7.52 0.16; B 0.24 7.17 2.19; B 5.79 4.00 3.78; B 4.07 8.47 0.31; B 2.06 3.69 1.75; Zr 5.97 7.06 1.15; Zr 4.36 2.33 10.30; Zr 7.85 8.98 5.46; Zr 3.15 8.91 6.03; Zr 9.26 6.39 9.33; Zr 2.92 5.26 6.07; Zr 8.83 8.67 2.29; Zr 8.67 0.61 1.11; Zr 9.39 9.41 10.19; Zr 6.39 8.08 9.74; Zr 1.24 2.53 5.43; Zr 3.89 8.54 2.95; Zr 9.84 2.27 6.94; Zr 3.73 5.29 2.84; Zr 1.15 2.72 10.42; Zr 9.83 0.19 4.17; Zr 2.25 0.71 7.79; Zr 10.51 5.36 6.64; Zr 7.41 4.07 5.77; Zr 4.34 2.67 5.46; Zr 7.05 0.81 6.65; Zr 5.93 6.84 6.71; Zr 6.27 4.82 9.03; Zr 1.37 5.77 0.42; Zr 1.07 1.43 2.34; Zr 4.50 2.39 2.13; Zr 5.04 10.67 9.00; Zr 5.71 10.39 1.11; Zr 5.13 10.90 4.27; Zr 2.60 8.56 9.34; Zr 9.28 5.63 1.45; Zr 8.86 1.13 9.34; Zr 0.74 5.06 3.65; Zr 2.95 5.20 9.15; Zr -0.05 8.75 7.25; Zr 0.78 8.73 3.96; Zr 7.80 3.33 2.66; Zr 1.57 9.21 0.86; Zr 6.79 6.43 3.75; Zr 8.41 3.54 10.77"}, {"lattice": [[11.053, -0.38, -0.293], [-0.376, 11.112, -0.111], [-0.291, -0.11, 11.016]], "atoms": "B 7.48 2.30 2.84; B 8.42 2.56 6.69; B 4.69 10.07 2.61; B 2.79 4.73 6.24; B 3.72 7.92 7.12; B 0.61 5.06 9.47; B 8.49 4.74 10.05; B 5.03 0.09 10.01; B 0.54 9.79 4.59; B 6.31 10.16 3.23; B 10.19 5.07 3.08; B 1.00 3.67 10.32; B 6.76 2.92 6.19; B 6.04 9.80 1.49; B 5.47 4.94 2.40; B -0.20 9.86 10.51; B 7.53 7.46 4.05; B 2.51 8.72 6.21; B 3.24 7.51 1.98; B 0.88 9.07 6.35; B 6.41 6.81 8.90; B 3.37 8.94 3.01; B 1.60 1.70 4.36; B 2.09 3.16 5.43; B 5.88 4.38 6.02; B 4.29 0.48 8.45; B 10.39 6.37 7.12; B 1.48 8.86 -0.10; B 7.95 6.31 9.55; B 3.53 7.66 9.02; B 10.28 10.73 0.34; B 9.14 1.95 3.33; B 2.63 1.14 8.40; B 8.11 6.50 5.39; B 6.26 2.47 10.59; B 7.52 10.58 7.17; B 0.91 3.22 4.11; B -0.19 8.41 7.62; B 3.33 0.48 0.49; B 6.77 3.79 2.25; B 8.17 8.30 5.35; B 3.84 5.94 2.37; B 10.03 1.33 -0.01; B 6.69 0.73 10.55; B 2.03 7.64 9.93; B 10.30 6.68 2.46; B 1.07 0.85 7.87; B 0.73 6.33 3.31; B 6.82 8.98 4.45; B 7.55 3.32 9.82; B 8.78 6.16 0.13; B 8.97 0.91 7.24; B 4.65 5.41 3.80; B 4.98 7.13 9.82; B 0.09 3.05 0.38; B 9.62 7.42 1.05; B 8.09 1.63 10.33; B 6.16 10.41 -0.15; B 3.30 2.02 4.73; B 0.40 0.29 4.38; B 5.42 0.33 3.78; B 4.88 0.26 6.86; B 10.38 3.30 3.37; B 2.21 9.23 4.46; B 1.77 10.43 0.20; B -0.25 5.17 8.03; B 4.58 0.84 5.22; B 10.59 0.90 7.86; B 1.82 3.20 0.79; B 10.30 9.09 8.55; B 9.61 3.91 6.72; B 9.77 0.34 3.76; B 2.08 6.25 2.09; B 9.66 9.16 0.47; B 1.97 7.39 0.61; B 9.26 5.58 6.19; B 5.83 3.46 9.20; B 4.37 4.92 5.44; B 2.96 1.96 1.19; B 7.01 9.35 6.14; Zr 8.57 10.57 9.34; Zr 9.92 10.08 6.18; Zr 5.49 1.17 1.40; Zr 2.88 6.81 4.56; Zr 0.17 5.35 1.02; Zr 10.46 6.98 9.70; Zr 8.34 7.86 7.64; Zr 0.27 1.83 2.38; Zr 2.77 5.50 10.73; Zr 2.33 0.18 6.06; Zr 1.65 6.68 7.71; Zr 0.96 8.63 2.31; Zr 6.44 5.19 -0.11; Zr 5.46 2.98 4.07; Zr 4.40 2.66 6.91; Zr 8.02 6.01 2.42; Zr 5.48 9.30 8.35; Zr 2.84 3.78 2.93; Zr 3.81 2.49 10.06; Zr 10.36 7.23 4.83; Zr 5.91 6.99 5.80; Zr 7.51 0.71 5.04; Zr 9.06 9.10 2.99; Zr 4.43 5.53 7.99; Zr 10.60 1.81 5.49; Zr 0.45 5.00 5.50; Zr 4.52 9.56 5.14; Zr 1.62 3.43 7.97; Zr 8.36 3.95 4.64; Zr 8.42 0.21 1.51; Zr 3.04 0.21 3.07; Zr 7.41 8.23 -0.03; Zr 8.86 3.31 1.13; Zr 3.93 9.24 0.31; Zr 5.53 7.71 2.67; Zr 6.74 1.46 8.27; Zr 9.76 2.82 8.98; Zr 7.48 4.72 7.78; Zr 1.75 9.67 8.63; Zr 0.94 1.15 10.30"}, {"lattice": [[11.399, 0.015, -0.17], [0.015, 10.743, -0.0], [-0.169, -0.001, 11.065]], "atoms": "B 7.81 6.45 6.96; B 10.97 5.21 2.51; B 0.40 5.53 8.41; B 6.75 4.94 2.65; B 11.06 9.67 2.84; B 5.17 4.47 5.59; B 10.40 6.74 5.06; B 10.20 2.70 10.51; B 4.46 7.36 3.39; B 5.12 10.58 1.87; B 3.06 7.98 4.21; B 2.11 5.19 8.17; B 7.50 10.06 4.55; B 4.67 3.01 4.60; B 6.11 6.83 7.26; B 1.33 5.68 9.77; B 2.49 2.93 0.37; B 2.03 3.61 3.00; B 8.67 2.84 3.96; B 8.64 7.18 5.46; B 2.08 1.55 5.39; B 10.34 0.31 3.52; B 1.15 9.56 9.75; B 11.10 1.52 7.29; B 2.58 1.80 10.08; B 7.58 5.00 10.74; B 10.82 5.32 4.10; B 7.62 4.10 3.80; B 2.13 7.27 5.53; B 1.28 2.85 1.63; B 3.01 2.72 4.06; B 10.81 3.06 6.60; B 9.29 1.60 2.99; B 4.01 1.88 9.26; B 8.94 9.19 10.72; B 3.92 6.13 0.50; B 5.04 1.27 5.25; B 11.27 9.22 8.33; B 8.70 7.79 0.77; B 9.22 9.13 8.78; B 6.74 2.07 8.29; B 0.46 7.74 5.83; B 8.80 5.24 7.92; B 5.44 9.12 8.75; B 8.21 1.19 1.17; B 4.74 5.80 6.64; B 4.06 2.21 0.11; B 2.39 6.81 10.60; B 0.97 9.53 1.94; B 5.90 8.66 10.37; B 3.63 9.14 8.61; B 8.95 6.14 0.47; B 6.72 4.58 1.00; B 5.82 4.10 3.94; B 7.48 0.80 7.29; B 3.46 0.50 5.88; B 5.85 5.19 10.59; B 8.88 1.64 10.77; B 10.72 10.55 7.09; B 1.05 2.43 6.59; B 0.03 3.36 0.64; B 6.66 0.42 5.56; B 3.50 1.08 4.29; B 0.99 4.91 3.60; B 10.50 5.78 1.12; B 3.04 6.01 6.87; B 5.18 2.68 8.41; B 10.43 4.62 7.63; B 6.46 0.53 0.93; B 0.27 9.17 6.82; B 8.96 10.62 7.74; B 1.53 0.52 10.31; B 7.44 8.72 0.23; B 2.60 8.52 10.08; B 1.38 10.10 0.40; B 5.05 1.49 1.28; B 3.95 6.25 2.16; B 9.21 0.06 0.27; B 7.74 8.38 4.35; B 6.11 9.55 0.83; Zr 9.15 1.11 5.51; Zr 10.57 0.31 9.57; Zr 1.60 5.24 1.17; Zr 4.20 8.24 6.47; Zr 3.31 5.43 4.28; Zr 11.04 1.01 1.35; Zr 3.60 4.25 9.89; Zr 4.11 10.50 10.53; Zr 5.07 0.42 7.59; Zr 6.13 7.02 1.39; Zr 10.13 7.19 7.45; Zr 6.33 2.60 10.69; Zr 1.86 0.25 7.81; Zr 7.36 10.62 9.65; Zr 10.13 5.06 9.97; Zr 5.05 9.69 4.07; Zr 4.49 7.00 9.31; Zr 9.99 9.14 4.92; Zr 3.44 3.22 6.76; Zr 0.63 7.35 3.41; Zr 2.82 0.99 1.98; Zr 11.26 8.07 -0.10; Zr 7.72 7.27 9.49; Zr 9.00 2.65 8.37; Zr 8.34 9.72 2.24; Zr 7.34 8.99 6.76; Zr 4.49 3.90 1.82; Zr 6.47 4.66 8.24; Zr 3.12 8.38 1.57; Zr 0.77 3.14 9.02; Zr 0.14 2.70 4.19; Zr 8.94 6.57 3.00; Zr 1.68 7.64 8.10; Zr 9.14 4.63 5.63; Zr 6.42 6.30 4.82; Zr 0.80 5.16 6.15; Zr 6.62 1.63 3.15; Zr 1.67 9.95 4.60; Zr 8.93 3.63 1.55; Zr 6.73 2.80 5.92"}], "run_times": ["r²SCAN relaxations of a host's cell, and its pressures in PBEsol and RPBE, in the DFT code (120 atoms): 33 s on one H100.", "r²SCAN relaxations of a host's cell, and its pressures in PBEsol and RPBE, in the DFT code, 3 runs (120 atoms): 27 to 37 s each on one H200.", "a search for open vacancies on the learned potential PET-MAD-S 1.6, 3 runs (120 atoms): 1,966 to 2,304 s each on 8 vCPUs (AMD EPYC).", "a search for paths on the learned potential PET-MAD-S 1.6, 3 runs (119 atoms): 3,255 to 3,448 s each on 4 vCPUs (AMD EPYC).", "r²SCAN relaxations and elastic bands in the DFT code, for a hop into a vacancy, 12 runs (119 atoms): 17 to 60 s each on one H200.", "searches for lower electronic states, and single points in r²SCAN, PBEsol and RPBE, in the DFT code, 2 runs (120 atoms): 23 to 24 s each on one H100.", "searches for lower electronic states, and single points in r²SCAN, PBEsol and RPBE, in the DFT code (120 atoms): 20 s on one H200.", "r²SCAN relaxations at two volumes in the DFT code (120 atoms): 13 s on one H200."]}